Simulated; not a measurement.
{"series": "A metal's adatom takes a ligand from the terrace and desorbs (the metal and its face: Nb on Nb(110); the element that it takes: Cl; the atoms of that element that it already has: 1; its other ligands, which are O atoms: 0)", "what_changes": "the atoms of that element on the cell's terrace", "about": "These values are gathered from the members' own records, and the series may have further members that aren't given here. A pair of members is compared in the methods that have both. The methods disagree on it if two put it in opposite orders, each by more than any stated margin, and it's otherwise too close to tell if one is within that margin. Signs are counted likewise. A percentage is null where the mean size is within the margin. Agreement between methods doesn't show that they're right.", "quantities": [{"quantity": "the barrier to the ligand's uptake, from the lowest earlier minimum, in eV", "methods_and_checks": ["Plane-wave PAW DFT on slabs in the DFT code, with no zero-point terms. A learned potential proposed the structures, r²SCAN+rVV10 converged them, and any other method is a single point on those. This sort of step hasn't been checked against measurements. In a related check of 14 measured bonds of H, O, Cl and I atoms to metals, r²SCAN+rVV10 overbound by a mean 12% (28% in the four with a halogen), where RPBE erred by 5%. RPBE has no dispersion term, so can put a state that dispersion binds, as it does a large adsorbed molecule, far too high. The methods' agreement is therefore also counted without it. Each member's path starts from just one arrangement. So a difference of several tenths of an eV, or as much as a barrier itself, may only reflect the side from which the ligand comes, or a missed path."], "members": [{"member": "1", "note": "Its own record lists a doubt. One of its adsorbed product's ligands still sits in a hollow of the terrace. ", "r²SCAN+rVV10": 0.5, "rev-vdW-DF2": 0.43, "RPBE": 0.38}, {"member": "4", "note": "Its own record lists a doubt. One of its adsorbed product's ligands still sits in a hollow of the terrace. The barrier's saddle is that of the approach across the terrace, with the new bond's atoms still 3.8 Å apart. Its path ends 0.27 eV above the lowest adsorbed product found.", "r²SCAN+rVV10": 0.48, "rev-vdW-DF2": 0.42, "RPBE": 0.38}], "agreement": {"margin": 0.03, "all methods but RPBE": {"on_each_member's_sign": {"agree": 2, "disagree": 0}, "on_each_pair's_order": {"agree": 0, "disagree": 0, "too_close_to_tell": 1}}, "all methods": {"on_each_member's_sign": {"agree": 2, "disagree": 0}, "on_each_pair's_order": {"agree": 0, "disagree": 0, "too_close_to_tell": 1}}, "rev-vdW-DF2 against r²SCAN+rVV10": {"on_each_member's_sign": {"agree": 2, "disagree": 0}, "on_each_pair's_order": {"agree": 0, "disagree": 0, "too_close_to_tell": 1}, "mean_difference": -0.065, "mean_absolute_difference_as_percent_of_the_mean_size": 13.3, "mean_absolute_difference_in_changes_between_members_as_percent_of_their_mean_size": null}, "RPBE against r²SCAN+rVV10": {"on_each_member's_sign": {"agree": 2, "disagree": 0}, "on_each_pair's_order": {"agree": 0, "disagree": 0, "too_close_to_tell": 1}, "mean_difference": -0.11, "mean_absolute_difference_as_percent_of_the_mean_size": 22.4, "mean_absolute_difference_in_changes_between_members_as_percent_of_their_mean_size": null}}}, {"quantity": "the reaction energy of the ligand's uptake, to the lowest adsorbed product found, in eV", "methods_and_checks": ["Plane-wave PAW DFT on slabs in the DFT code, with no zero-point terms. A learned potential proposed the structures, r²SCAN+rVV10 converged them, and any other method is a single point on those. This sort of step hasn't been checked against measurements. In a related check of 14 measured bonds of H, O, Cl and I atoms to metals, r²SCAN+rVV10 overbound by a mean 12% (28% in the four with a halogen), where RPBE erred by 5%. RPBE has no dispersion term, so can put a state that dispersion binds, as it does a large adsorbed molecule, far too high. The methods' agreement is therefore also counted without it."], "members": [{"member": "1", "note": "Its own record lists a doubt. One of its adsorbed product's ligands still sits in a hollow of the terrace.", "r²SCAN+rVV10": 0.1, "rev-vdW-DF2": 0.06, "RPBE": 0.06}, {"member": "4", "note": "Its own record lists a doubt. One of its adsorbed product's ligands still sits in a hollow of the terrace.", "r²SCAN+rVV10": 0.01, "rev-vdW-DF2": -0.03, "RPBE": -0.03}], "agreement": {"margin": 0.03, "all methods but RPBE": {"on_each_member's_sign": {"agree": 1, "disagree": 0, "too_close_to_tell": 1}, "on_each_pair's_order": {"agree": 1, "disagree": 0}}, "all methods": {"on_each_member's_sign": {"agree": 1, "disagree": 0, "too_close_to_tell": 1}, "on_each_pair's_order": {"agree": 1, "disagree": 0}}, "rev-vdW-DF2 against r²SCAN+rVV10": {"on_each_member's_sign": {"agree": 1, "disagree": 0, "too_close_to_tell": 1}, "on_each_pair's_order": {"agree": 1, "disagree": 0}, "mean_difference": -0.04, "mean_absolute_difference_as_percent_of_the_mean_size": 72.7, "mean_absolute_difference_in_changes_between_members_as_percent_of_their_mean_size": 0.0}, "RPBE against r²SCAN+rVV10": {"on_each_member's_sign": {"agree": 1, "disagree": 0, "too_close_to_tell": 1}, "on_each_pair's_order": {"agree": 1, "disagree": 0}, "mean_difference": -0.04, "mean_absolute_difference_as_percent_of_the_mean_size": 72.7, "mean_absolute_difference_in_changes_between_members_as_percent_of_their_mean_size": 0.0}}}, {"quantity": "the desorption energy of the lowest adsorbed product found, in eV", "methods_and_checks": ["Plane-wave PAW DFT on slabs in the DFT code, with no zero-point terms. A learned potential proposed the structures, r²SCAN+rVV10 converged them, and any other method is a single point on those. This sort of step hasn't been checked against measurements. In a related check of 14 measured bonds of H, O, Cl and I atoms to metals, r²SCAN+rVV10 overbound by a mean 12% (28% in the four with a halogen), where RPBE erred by 5%. RPBE has no dispersion term, so can put a state that dispersion binds, as it does a large adsorbed molecule, far too high. The methods' agreement is therefore also counted without it."], "members": [{"member": "1", "note": "Its own record lists a doubt. One of its adsorbed product's ligands still sits in a hollow of the terrace.", "r²SCAN+rVV10": 5.46, "rev-vdW-DF2": 5.42, "RPBE": 3.88}, {"member": "4", "note": "Its own record lists a doubt. One of its adsorbed product's ligands still sits in a hollow of the terrace.", "r²SCAN+rVV10": 5.35, "rev-vdW-DF2": 5.32, "RPBE": 3.69}], "agreement": {"margin": 0.03, "all methods but RPBE": {"on_each_member's_sign": {"agree": 2, "disagree": 0}, "on_each_pair's_order": {"agree": 1, "disagree": 0}}, "all methods": {"on_each_member's_sign": {"agree": 2, "disagree": 0}, "on_each_pair's_order": {"agree": 1, "disagree": 0}}, "rev-vdW-DF2 against r²SCAN+rVV10": {"on_each_member's_sign": {"agree": 2, "disagree": 0}, "on_each_pair's_order": {"agree": 1, "disagree": 0}, "mean_difference": -0.035, "mean_absolute_difference_as_percent_of_the_mean_size": 0.6, "mean_absolute_difference_in_changes_between_members_as_percent_of_their_mean_size": 9.1}, "RPBE against r²SCAN+rVV10": {"on_each_member's_sign": {"agree": 2, "disagree": 0}, "on_each_pair's_order": {"agree": 1, "disagree": 0}, "mean_difference": -1.62, "mean_absolute_difference_as_percent_of_the_mean_size": 30.0, "mean_absolute_difference_in_changes_between_members_as_percent_of_their_mean_size": 72.7}}}, {"quantity": "the reaction energy, to the product in the gas, in eV", "methods_and_checks": ["Plane-wave PAW DFT on slabs in the DFT code, with no zero-point terms. A learned potential proposed the structures, r²SCAN+rVV10 converged them, and any other method is a single point on those. This sort of step hasn't been checked against measurements. In a related check of 14 measured bonds of H, O, Cl and I atoms to metals, r²SCAN+rVV10 overbound by a mean 12% (28% in the four with a halogen), where RPBE erred by 5%. RPBE has no dispersion term, so can put a state that dispersion binds, as it does a large adsorbed molecule, far too high. The methods' agreement is therefore also counted without it."], "members": [{"member": "1", "note": "Its own record lists a doubt. One of its adsorbed product's ligands still sits in a hollow of the terrace.", "r²SCAN+rVV10": 5.56, "rev-vdW-DF2": 5.48, "RPBE": 3.95}, {"member": "4", "note": "Its own record lists a doubt. One of its adsorbed product's ligands still sits in a hollow of the terrace.", "r²SCAN+rVV10": 5.36, "rev-vdW-DF2": 5.29, "RPBE": 3.65}], "agreement": {"margin": 0.03, "all methods but RPBE": {"on_each_member's_sign": {"agree": 2, "disagree": 0}, "on_each_pair's_order": {"agree": 1, "disagree": 0}}, "all methods": {"on_each_member's_sign": {"agree": 2, "disagree": 0}, "on_each_pair's_order": {"agree": 1, "disagree": 0}}, "rev-vdW-DF2 against r²SCAN+rVV10": {"on_each_member's_sign": {"agree": 2, "disagree": 0}, "on_each_pair's_order": {"agree": 1, "disagree": 0}, "mean_difference": -0.075, "mean_absolute_difference_as_percent_of_the_mean_size": 1.4, "mean_absolute_difference_in_changes_between_members_as_percent_of_their_mean_size": 5.0}, "RPBE against r²SCAN+rVV10": {"on_each_member's_sign": {"agree": 2, "disagree": 0}, "on_each_pair's_order": {"agree": 1, "disagree": 0}, "mean_difference": -1.66, "mean_absolute_difference_as_percent_of_the_mean_size": 30.4, "mean_absolute_difference_in_changes_between_members_as_percent_of_their_mean_size": 50.0}}}]}